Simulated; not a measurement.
{"step": "Al(C2H5)3Cl* → Al(C2H5)2Cl* + C2H5*", "face": "CoAl(110)", "about": "Part of a network of reactions for the thermal atomic layer deposition of CoAl on itself. The slab was cut from the crystal at rev-vdW-DF2's lattice (a = 2.839 Å), and is 6.2 Å thick, with its lowest 50% of atoms held and Al and Co outermost. It's the face that NiAl and RhAl have lowest in rev-vdW-DF2, and its surface energy is 5% above that of CoAl's own lowest, (210), at the middle of the film's range of chemical potentials. In rev-vdW-DF2's tests of this slab with Cl, CO and an adatom, a finer k-mesh than the energies' moved an energy of adsorption by up to 0.02 eV (0.8%), a wider cell (where the site was the same) by 0.006 eV (0.3%), and more held layers by 0.04 eV (1.9%), where the percentages are of those energies' mean size. The clean slab has no moment in rev-vdW-DF2, but r²SCAN+rVV10 has a magnetic state that is 41 meV an atom lower, which isn't used.", "method": "Plane-wave PAW DFT in our DFT code. rev-vdW-DF2 made the structures and vibrations, from starts that learned potentials proposed, and r²SCAN+rVV10, optB88-vdW and RPBE are single points on those structures. optB88-vdW is close kin to rev-vdW-DF2, so their agreement shows little, and RPBE has no dispersion, so it binds large fragments too weakly. A star marks what is adsorbed. Each fragment is alone in its cell on a clean face, where a film that grows is crowded and rough. Energies are electronic, with no zero-point energy unless they say so. The slab is Al32Co32, with its lowest 32 atoms held, in a cell of 0.91 nm² by 27.5 Å, with a dipole correction. Its k-mesh is 2×2 shifted for structures and 3×3 shifted for energies, which are extrapolated from a Gaussian smearing of 0.2 eV. Each energy had a search for lower electronic states. rev-vdW-DF2's also tested for a magnet, and the other methods have spin only where it found one. Wavenumbers are with the slab held still, so by the reduced mass the stretch of a bond to one of its atoms is too low, by up to about half where that atom is much the lighter. Reactants and products are each at their lowest found, and apart, from runs that aren't among those timed here. Atoms count as bonded within 1.22 times the sum of their covalent radii plus 0.1 Å, and hollows of different stacking aren't told apart.", "search": "The learned potential PET-MAD began 18 scans and 40 guesses with the bonds half made, and refined the lowest, which it also tried at 24 other places. Another learned potential climbed from 32 copies of the lowest tops. A second search began from a low pose of Al(C2H5)3Cl* that DFT had relaxed. DFT tried 6 of the lowest paths, and a lower one may exist. Moves between sites and conformers are taken to be faster than the step. One calculator jumped between all these structures, which is the likely cause of any warning on its trajectory's energy.", "known_errors": ["Against 15 barriers of small molecules on Ru, Rh, Ir and NiAl, derived from measurements (three are those of functionals that match molecular beams, one of them RPBE), the mean absolute error was 0.41 eV (46% of the mean size) in rev-vdW-DF2, 0.50 (55%) in r²SCAN+rVV10, 0.35 (39%) in optB88-vdW and 0.16 (18%) in RPBE. On average rev-vdW-DF2 put the 7 from the gas 0.56 eV (77%) too low, the 5 splittings on the surface 0.29 eV (31%) too low and the 3 recombinations 0.28 eV (22%) too high. In rev-vdW-DF2, 29 differences between them of over 0.2 eV (0.87 on average) were 58% off, and 86% had the right sign. So rev-vdW-DF2 missed our pass mark (0.2 eV and 25%, with differences under 50% off and 85% right in sign). RPBE met it. Trends between faces are barely tested. No measured case had a halogen, a precursor or a large ligand, or was on Mo or a silicide.", "In all 26 whole reactions that were checked against tabulated enthalpies (of metal halides, carbonyls and RuO₄), all four methods put the way from the gaseous precursor to the film too far uphill, by a mean 1.6 to 1.9 eV a molecule (47% to 57% of the mean size). Their spread doesn't show this error, and how it's shared among the steps is unknown.", "A random 162 steps were searched again on PET-MAD alone, about three times as hard and from another seed. In rev-vdW-DF2 its top was over 0.1 eV lower (about 14% of a typical barrier) in 24, and that much higher in 11. Only 10 of the lower ones were converged saddles that lead to the products, and those were at most 0.5 eV lower.", "As a test of the program alone, VASP made r²SCAN+rVV10 single points on the same structures for 1099 steps of smaller fragments without spin. Its barriers differed from our DFT code's by a mean 0.004 eV (0.6% of their mean size), and by at most 0.03."], "outcome": "The top is a saddle that was converged on DFT's forces, with a negative curvature along its mode. DFT relaxations from its two sides gave the structures before and after it. Those could stop at 0.05 eV/Å, so either may be a shelf and no true minimum.", "top_above_the_reactants_eV": {"rev-vdW-DF2": 0.08, "r²SCAN+rVV10": 0.1, "optB88-vdW": 0.08, "RPBE": 0.07, "range": "0.03 eV, of values near zero (0.02 eV without RPBE)"}, "reaction_energy_eV": {"rev-vdW-DF2": -0.66, "r²SCAN+rVV10": -0.58, "optB88-vdW": -0.73, "RPBE": -1.04, "range": "0.46 eV, 61% of their mean size (0.15 eV without RPBE)", "signs": "agree"}, "rates": {"about": "By transition-state theory, at kT/h over the highest in free energy of the top and the two sides, with no tunnelling, diffusion or count of equivalent paths. Where two fragments meet, a constant is per site, and is to be multiplied by both coverages. The adsorbate's atoms vibrate harmonically on a rigid slab, with imaginary modes and those under 50 cm⁻¹ raised to that, which understates the entropy of what is loosely bound.", "°C": [200, 300, 400], "forward": {"rev-vdW-DF2_zero_point_change_to_the_top_eV": -0.03, "rev-vdW-DF2_prefactor_over_the_top_at_300_°C_per_s": "8.0e+12", "log10_rate_constant_per_s": {"rev-vdW-DF2": [12.4, 12.5, 12.6], "r²SCAN+rVV10": [12.1, 12.3, 12.4], "optB88-vdW": [12.3, 12.5, 12.6], "RPBE": [12.5, 12.6, 12.7], "range": [0.4, 0.3, 0.3], "range_without_RPBE": [0.3, 0.2, 0.2]}}, "backward": {"rev-vdW-DF2_zero_point_change_to_the_top_eV": 0.06, "rev-vdW-DF2_prefactor_over_the_top_at_300_°C_per_s": "2.3e+11", "log10_rate_constant_per_s": {"rev-vdW-DF2": [2.9, 4.3, 5.3], "r²SCAN+rVV10": [3.5, 4.8, 5.7], "optB88-vdW": [2.1, 3.7, 4.8], "RPBE": [-1.0, 1.1, 2.6], "range": [4.5, 3.7, 3.1], "range_without_RPBE": [1.4, 1.1, 0.9]}}}, "in_rev-vdW-DF2": {"apart": {"Al(C2H5)3Cl*": "Al to 2 Al and 2 Co; C to 1 Co; H to 1 Co (×2); C to 1 Al and 1 Co; Cl to 1 Al", "Al(C2H5)2Cl*": "Al to 1 Al and 1 Co; Cl to 1 Co", "C2H5*": "C to 1 Al and 2 Co"}, "along_the_path": {"before": {"eV_against_the_top_on_the_structures_mesh": -0.06, "parting_Al1–C9_Å": 2.54, "bonded": "Al to 2 Al and 2 Co; C to 1 Co; H to 1 Co (×2); C to 1 Al and 1 Co; Cl to 1 Al"}, "top": {"eV_against_the_top_on_the_structures_mesh": 0.0, "parting_Al1–C9_Å": 2.99, "bonded": "Al to 2 Al and 2 Co; C to 1 Co (×2); H to 1 Co (×2); C to 1 Al and 1 Co; Cl to 1 Al"}, "after": {"eV_against_the_top_on_the_structures_mesh": -0.11, "parting_Al1–C9_Å": 3.25, "bonded": "Al to 2 Al and 2 Co; C to 1 Co (×2); H to 1 Co (×3); C to 1 Al and 2 Co; Cl to 1 Al"}}, "at_the_top": {"bonds_to_the_slab_Å": {"Al1–Co(s)": [2.37, 2.59], "Al1–Al(s)": [2.85, 2.86], "C2–Co(s)": [2.18], "H6–Co(s)": [1.81], "C9–Co(s)": [2.24], "C9–Al(s)": [2.29], "C12–Co(s)": [2.33], "H15–Co(s)": [1.75], "Cl23–Al(s)": [2.69]}, "own_bonds_Å": {"Al1–C2": 2.25, "Al1–H4": 1.94, "C2–C5": 1.52, "C9–C12": 1.53, "C12–H15": 1.15, "Al1–C16": 2.0, "C16–C19": 1.54, "Al1–Cl23": 2.3}, "bader_charge_e": -0.62, "bader_charges_e": {"Al1": 1.94, "C2": -0.4, "C5": 0.01, "C9": -0.44, "C12": -0.05, "C16": -0.64, "C19": 0.03, "Cl23": -0.82}, "work_function_eV": {"clean": 5.0, "with_it": 4.28}, "d_band_centre_of_the_bonded_atoms_when_clean_eV": -0.72, "largest_move_of_a_slab_atom_Å": 0.29, "wavenumbers_cm-1": "121i 43 63 79 99 109 115 127 133 157 190 197 211 222 231 238 261 274 291 296 338 356 405 448 572 605 616 905 914 919 939 951 977 999 1012 1035 1166 1187 1196 1199 1217 1291 1303 1334 1341 1362 1390 1393 1395 1410 1440 1453 1484 1549 2367 2560 2697 2807 2862 2890 2899 2904 2929 2939 2943 2962 2973 2993 2995", "structure_Å": "Al1 0.00 0.00 1.98; C2 -1.62 -1.57 2.05; H3 -2.60 -1.06 2.16; H4 -1.14 -1.20 3.00; C5 -1.82 -3.05 2.35; H6 -2.51 -3.56 1.61; H7 -0.89 -3.62 2.42; H8 -2.38 -3.19 3.30; C9 1.18 2.74 1.71; H10 0.30 3.34 2.04; H11 1.07 1.85 2.35; C12 2.45 3.42 2.24; H13 3.10 2.70 2.76; H14 2.19 4.25 2.92; H15 3.16 3.93 1.50; C16 1.29 -0.38 3.45; H17 0.97 0.17 4.35; H18 2.27 0.04 3.16; C19 1.48 -1.87 3.79; H20 0.55 -2.32 4.17; H21 1.79 -2.46 2.91; H22 2.25 -2.02 4.56; Cl23 -1.61 1.48 2.71; Al(s) 1.72 -1.06 -0.05; Al(s) -1.61 1.30 0.02; Co(s) -0.82 -1.14 0.07; Co(s) 0.96 1.34 -0.02; Co(s) -2.38 -3.38 -0.18; Al(s) 0.01 3.62 -0.05; Co(s) 2.53 3.55 -0.09"}}, "run_times": ["a search for a fragment's poses with the learned potential PET-MAD (87 atoms): 711 s on 16 vCPUs (AMD EPYC).", "a search for a step's saddles with the learned potential PET-MAD, 2 runs (87 atoms): 1,097 to 1,592 s each on 16 vCPUs (AMD EPYC, Intel Xeon).", "rev-vdW-DF2 search for a saddle and its ends in our DFT code, with the learned potential PET-MAD choosing the steps, 3 runs (87 atoms): 480 to 1,203 s each on 16 vCPUs (AMD EPYC, Intel Xeon).", "rev-vdW-DF2 relaxation of a slab in our DFT code (64 atoms): 17 s on 16 vCPUs (AMD EPYC).", "rev-vdW-DF2 single point on a slab in our DFT code, with a search for lower electronic states, 3 runs (64 to 87 atoms): 14 to 616 s each on 16 vCPUs (AMD EPYC).", "r²SCAN+rVV10 single point on a slab in our DFT code, with a search for lower electronic states, 2 runs (64 to 87 atoms): 65 to 193 s each on 16 vCPUs (AMD EPYC).", "optB88-vdW single point on a slab in our DFT code, with a search for lower electronic states, 2 runs (64 to 87 atoms): 34 to 35 s each on 16 vCPUs (AMD EPYC).", "RPBE single point on a slab in our DFT code, with a search for lower electronic states, 2 runs (64 to 87 atoms): 19 to 39 s each on 16 vCPUs (AMD EPYC, Intel Xeon).", "searches for saddles and their ends with a learned potential, and not DFT (87 atoms): 28 s on one shared H100.", "rev-vdW-DF2 force constants of an adsorbate by finite differences in our DFT code, 4 runs (87 atoms): 295 to 1,514 s each on 16 vCPUs (AMD EPYC, Intel Xeon)."]}